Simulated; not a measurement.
{"series": "Guests making the same hops into vacancies of amorphous Ta₃₉Al₁₄N₄₇, in which only the guest changes", "guest": "Ti", "host": "amorphous Ta₃₉Al₁₄N₄₇", "what": "One Ti atom on a site of Ta, hopping into a vacancy of that site's element beside it. A real glass needn't diffuse by vacancies, which can close up, above all when it's warm.", "method": "Plane-wave PAW DFT in our DFT code, in neutral cells at the host's own lattice, with a Gaussian smearing of 0.1 eV and no vibrational terms. r²SCAN relaxed the atoms to about 0.025 eV/Å, and ran climbing-image elastic bands to 0.06, at the one k-point (¼, ¼, ¼) and without the program's default test that a top has only one unstable direction. Its energies are single points with a search for lower electronic states, on a shifted 2×2×2 mesh, with a smooth cutoff centred on 510 eV, and are extrapolated to no smearing. PBEsol and RPBE have the same structures, scaled to the host's volume in that functional, with no relaxation or search of their own, so a very low barrier can come out negative. They start from r²SCAN's state, or for a foreign guest from V to Ni afresh, with a moment on it.", "search": "The learned potential PET-MAD-S 1.6 tried 24 random vacancies, each with up to three of its nearest like atoms. 22 stayed open at both ends of a hop with a barrier, and each took its easiest such hop. r²SCAN ran 12 of them for the host's own atom, and these are among those that it confirmed. So they aren't a fair sample of all its sites, and probably favour that atom over a guest. A guest starts from that atom's band. The potential also relaxed three bowed paths for it, and r²SCAN ran the lowest that went another way, if that was about as low. Other neighbours' hops, and the vacancy's way back round the guest, weren't tried.", "definitions": "The substitution energy is that of exchanging a host atom for the guest, with both elements as reservoirs. It and the binding count from any lower state to which the host relaxed once its atom was put back (host_settled_by_eV). A vacancy's formation energy is against its own element too. The binding is positive where the guest makes the vacancy cheaper to form. The barrier is the path's top over its start. The activation over the host's own atom is the guest's barrier, less that atom's on the same hop and less the binding. An element's reference is its crystal, relaxed in each functional: hexagonal close-packed Ti; body-centred cubic Ta. A rate is (kT/h) exp(−barrier/kT), with that prefactor assumed, for a guest that is already at the start. It ignores the hop back, and so is no rate of diffusion. Neighbours lie within 0.45 Å of the sum of the two covalent radii. Charges and volumes are Bader's, and are null where the program warned of unstable basins at or beside the guest, and for Be, whose charges proved erratic. Moments are Hirshfeld's, and in a host that is otherwise no magnet a small one on the cell alone may be an artefact. atoms_near lists those within 3.6 Å of the guest, by their x, y and z from it in Å. band is at the one k-point, and gives each image's distance of the guest from its start in Å, and its energy in eV. Of the other bands, an unfinished one was usually stopped as too high, so its top is no saddle, and one to no well ends under 0.05 eV below its top. band's_warnings are the program's own codes. estimated_change_at_a_relaxed_volume_eV comes from the pressures and the bulk modulus, and isn't included in any value.", "lab_check": "This sort of host hasn't been checked. In metallic glasses, changes between guests in the main method's mean activation over the host's own atom missed those in measured activation energies of diffusion by 105% of their size.", "known_errors": "Sites differ, and one guest's barriers in one host scatter by a median 60% of their mean. A missed path leaves a barrier too high. Twice as many bowed paths from another seed moved 48 barriers by a mean of 0.000 eV (0.0% of their mean size). Going from the one k-point to the mesh moved 1309 barriers of voids and vacancies by a mean of 0.05 eV (5% of their mean size), and a 3×3×3 mesh then moved 16 voids' barriers by a mean of 0.02 eV (1% of their mean size). VASP's r²SCAN, on the same structures, differed from 23 barriers by a mean of 0.005 eV (0.5% of their mean size). The test of a top's order left 13 voids' barriers unchanged, 12 of them in metallic glasses. Three more, in trial cells of nitrides, gave no comparison, as the repeat found a lower start. No larger cell was tried.", "the_host": {"cells": "3 periodic cells with no surface, chosen from four or five for a low energy and no strong Bragg peak, though so small a cell can be partly ordered or demixed. Learned potentials quenched them from the melt (NEP89, under 1 GPa, at about 500 and 600 K/ps; PET-MAD-S 1.6 at about 200 K/ps), with springs to keep hot anions from pairing. The learned PET-MAD-S 1.6 annealed each briefly and kept whichever of 430 or more local disturbances, swaps of unlike atoms among them, lowered it, and r²SCAN relaxed it to about zero stress. Such a glass can still settle further, and a deposited film can be more porous, less pure or crystalline.", "atoms_in_a_cell": {"Al": 16, "N": 52, "Ta": 44}, "in_r²SCAN_without_spin": {"density_g_cm3": 11.05, "one_cell's_rough_bulk_modulus_GPa": 220, "states_at_the_Fermi_level_per_eV_and_atom": 0.23}}, "over_the_hops": {"on_Ta_sites": {"substitution_energy_eV": {"count": 4, "mean": {"r²SCAN": -1.01, "PBEsol": -0.9, "RPBE": -0.92}, "r²SCAN's_range": [-1.15, -0.8], "r²SCAN's_standard_error": 0.08, "methods'_agreement_beyond_0.05_eV": {"on_each_member's_sign": {"agree": 4, "disagree": 0}, "on_each_pair's_order": {"agree": 5, "disagree": 0, "too_close_to_tell": 1}}}, "binding_to_the_vacancy_eV": {"count": 4, "mean": {"r²SCAN": -0.22, "PBEsol": -0.21, "RPBE": -0.19}, "r²SCAN's_range": [-0.34, -0.12], "r²SCAN's_standard_error": 0.05, "methods'_agreement_beyond_0.05_eV": {"on_each_member's_sign": {"agree": 4, "disagree": 0}, "on_each_pair's_order": {"agree": 5, "disagree": 0, "too_close_to_tell": 1}}}, "barrier_eV": {"count": 4, "mean": {"r²SCAN": 0.99, "PBEsol": 1.03, "RPBE": 0.95}, "r²SCAN's_range": [0.46, 1.51], "r²SCAN's_standard_error": 0.24, "methods'_agreement_beyond_0.05_eV": {"on_each_member's_sign": {"agree": 4, "disagree": 0}, "on_each_pair's_order": {"agree": 6, "disagree": 0}}}, "activation_over_the_host's_own_atom_eV": {"count": 4, "mean": {"r²SCAN": -0.26, "PBEsol": -0.28, "RPBE": -0.3}, "r²SCAN's_range": [-0.6, 0.03], "r²SCAN's_standard_error": 0.14, "methods'_agreement_beyond_0.05_eV": {"on_each_member's_sign": {"agree": 3, "disagree": 0, "too_close_to_tell": 1}, "on_each_pair's_order": {"agree": 5, "disagree": 1}}}}}, "hops": [{"hop": 1, "cell": 1, "between_sites_of": "Ta", "barrier_eV": {"r²SCAN": 1.23, "PBEsol": 1.24, "RPBE": 1.25}, "end_over_start_eV": {"r²SCAN": -0.94, "PBEsol": -0.82, "RPBE": -0.75}, "substitution_energy_eV": {"r²SCAN": -0.8, "PBEsol": -0.7, "RPBE": -0.74}, "binding_to_the_vacancy_eV": {"r²SCAN": -0.12, "PBEsol": -0.14, "RPBE": -0.1}, "activation_over_the_host's_own_atom_eV": {"r²SCAN": -0.6, "PBEsol": -0.58, "RPBE": -0.59}, "barrier_of_the_host's_own_atom_eV": {"r²SCAN": 1.95, "PBEsol": 1.96, "RPBE": 1.94}, "vacancy's_formation_energy_with_no_guest_eV": {"r²SCAN": 3.14, "PBEsol": 3.39, "RPBE": 2.72}, "log10_of_the_hop's_rate_per_s": {"100 °C": {"r²SCAN": -3.7, "PBEsol": -3.9, "RPBE": -4.0, "spread": 0.3}, "400 °C": {"r²SCAN": 4.0, "PBEsol": 3.9, "RPBE": 3.8, "spread": 0.2}}, "in_r²SCAN": {"with_no_vacancy": {"distance_from_the_site_Å": 0.1, "neighbours": {"Al": {"count": 1, "shortest_Å": 3.14, "mean_Å": 3.14}, "N": {"count": 3, "shortest_Å": 2.02, "mean_Å": 2.08}, "Ta": {"count": 11, "shortest_Å": 2.99, "mean_Å": 3.11}}, "charge_e": 1.42, "volume_Å³": 10.4, "moment_μB": 0.0}, "at_the_start": {"neighbours": {"Al": {"count": 1, "shortest_Å": 3.2, "mean_Å": 3.2}, "N": {"count": 3, "shortest_Å": 2.05, "mean_Å": 2.08}, "Ta": {"count": 10, "shortest_Å": 2.96, "mean_Å": 3.11}}, "charge_e": 1.47, "volume_Å³": 10.8, "moment_μB": 0.0, "atoms_near": "N 1.54 -1.22 0.60; N 0.72 -0.30 -1.92; N -1.95 0.31 0.72; Ta -2.60 -1.41 -0.07; N -2.01 -1.07 -1.91; Ta -1.67 2.25 1.06; Ta -1.36 -0.12 2.71; Ta -0.42 -2.60 1.50; Ta 2.92 0.45 0.82; Ta 2.44 -1.32 -1.33; Ta 0.68 3.08 -0.26; Ta 0.84 2.05 2.31; Al 0.73 1.28 -2.84; Ta -0.38 -1.86 -2.66; Ta 1.58 -0.93 2.82"}, "at_the_top": {"neighbours": {"Al": {"count": 1, "shortest_Å": 2.77, "mean_Å": 2.77}, "N": {"count": 3, "shortest_Å": 2.03, "mean_Å": 2.08}, "Ta": {"count": 7, "shortest_Å": 2.83, "mean_Å": 3.2}}, "charge_e": 1.55, "volume_Å³": 11.3, "moment_μB": 0.0, "atoms_near": "N -1.39 -0.05 1.47; N 1.42 -0.72 -1.31; N -1.28 -1.32 -1.08; Al 1.46 0.91 -2.17; Ta -2.00 -1.86 0.76; N -0.27 1.44 -2.45; Ta -1.07 1.89 1.88; Ta 1.23 2.60 0.42; Ta 0.29 -2.29 -1.93; N 2.38 -1.84 1.43; Ta -0.71 -0.56 3.38; Ta 3.04 -1.78 -0.53"}, "moving_most_across_the_top": "the guest", "at_the_end": {"neighbours": {"Al": {"count": 2, "shortest_Å": 2.8, "mean_Å": 2.86}, "N": {"count": 4, "shortest_Å": 1.96, "mean_Å": 2.11}, "Ta": {"count": 8, "shortest_Å": 2.87, "mean_Å": 3.28}}, "charge_e": null, "moment_μB": 0.0}, "jump_Å": 2.98, "neighbours_left_behind": 10, "other_atoms_that_moved_over_1_Å": [], "band": [[0.0, 0.0], [0.2, 0.15], [0.6, 0.74], [1.1, 1.16], [1.7, 0.65], [2.2, 0.24], [2.7, -0.54], [3.0, -1.03]], "moved_with_spin": false, "rise_in_the_cell's_pressure_from_start_to_top_GPa": -0.11, "estimated_change_at_a_relaxed_volume_eV": {"barrier": 0.0}}}, {"hop": 2, "cell": 1, "between_sites_of": "Ta", "barrier_eV": {"r²SCAN": 0.46, "PBEsol": 0.43, "RPBE": 0.5}, "end_over_start_eV": {"r²SCAN": -1.9, "PBEsol": -2.09, "RPBE": -1.7}, "substitution_energy_eV": {"r²SCAN": -1.15, "PBEsol": -1.03, "RPBE": -1.04}, "binding_to_the_vacancy_eV": {"r²SCAN": -0.16, "PBEsol": -0.12, "RPBE": -0.13}, "activation_over_the_host's_own_atom_eV": {"r²SCAN": -0.15, "PBEsol": -0.11, "RPBE": -0.11}, "barrier_of_the_host's_own_atom_eV": {"r²SCAN": 0.77, "PBEsol": 0.67, "RPBE": 0.74}, "vacancy's_formation_energy_with_no_guest_eV": {"r²SCAN": 3.38, "PBEsol": 4.07, "RPBE": 2.87}, "log10_of_the_hop's_rate_per_s": {"100 °C": {"r²SCAN": 6.6, "PBEsol": 7.0, "RPBE": 6.2, "spread": 0.8}, "400 °C": {"r²SCAN": 9.7, "PBEsol": 9.9, "RPBE": 9.4, "spread": 0.5}}, "in_r²SCAN": {"with_no_vacancy": {"distance_from_the_site_Å": 0.1, "neighbours": {"Al": {"count": 2, "shortest_Å": 2.9, "mean_Å": 2.92}, "N": {"count": 5, "shortest_Å": 2.02, "mean_Å": 2.18}, "Ta": {"count": 7, "shortest_Å": 2.84, "mean_Å": 3.05}}, "charge_e": 1.53, "volume_Å³": 9.6, "moment_μB": 0.0}, "at_the_start": {"neighbours": {"Al": {"count": 2, "shortest_Å": 2.8, "mean_Å": 2.88}, "N": {"count": 5, "shortest_Å": 2.08, "mean_Å": 2.14}, "Ta": {"count": 6, "shortest_Å": 2.88, "mean_Å": 3.13}}, "charge_e": 1.76, "volume_Å³": 9.4, "moment_μB": 0.0, "atoms_near": "N 1.03 -0.47 1.74; N 0.52 -0.80 -1.85; N -1.50 0.87 -1.24; N -1.75 -0.11 1.29; N 1.74 1.39 -0.06; Al -0.31 0.66 -2.70; Ta -2.80 -0.55 -0.40; Al 2.90 0.09 -0.57; Ta 0.54 -2.54 1.49; Ta -0.65 -2.46 -1.58; Ta -0.67 -0.27 3.01; Ta 1.80 1.53 2.01; N -1.08 2.79 1.56"}, "at_the_top": {"neighbours": {"Al": {"count": 2, "shortest_Å": 2.85, "mean_Å": 3.0}, "N": {"count": 6, "shortest_Å": 2.0, "mean_Å": 2.21}, "Ta": {"count": 6, "shortest_Å": 2.9, "mean_Å": 3.26}}, "charge_e": 1.94, "volume_Å³": 8.8, "moment_μB": 0.0, "atoms_near": "N -1.36 0.29 -1.44; N -1.57 -0.78 1.11; N 1.97 0.80 -0.22; N 1.18 -1.06 1.50; N -0.68 1.93 1.19; N 0.72 -1.43 -1.90; Al -0.11 -0.04 -2.84; Ta 2.04 0.90 1.85; Ta -2.63 -1.17 -0.60; Ta -0.46 -0.91 2.85; Al 2.99 -0.61 -0.74; N 0.73 1.53 -3.01; Ta 0.73 -3.16 1.32; Ta -2.79 0.69 2.09"}, "moving_most_across_the_top": "the guest", "at_the_end": {"neighbours": {"Al": {"count": 1, "shortest_Å": 2.87, "mean_Å": 2.87}, "N": {"count": 6, "shortest_Å": 1.94, "mean_Å": 2.13}, "Ta": {"count": 5, "shortest_Å": 2.92, "mean_Å": 3.14}}, "charge_e": 2.06, "volume_Å³": 8.0, "moment_μB": 0.0}, "jump_Å": 2.57, "neighbours_left_behind": 9, "other_atoms_that_moved_over_1_Å": [], "band": [[0.0, 0.0], [0.2, 0.13], [0.7, 0.41], [1.1, 0.25], [1.3, 0.25], [1.5, 0.27], [1.8, 0.22], [2.1, -0.47], [2.5, -1.34], [2.6, -1.72], [2.6, -1.95]], "moved_with_spin": false, "rise_in_the_cell's_pressure_from_start_to_top_GPa": -0.4, "estimated_change_at_a_relaxed_volume_eV": {"barrier": 0.0}}}, {"hop": 3, "cell": 2, "between_sites_of": "Ta", "barrier_eV": {"r²SCAN": 0.74, "PBEsol": 1.03, "RPBE": 0.63}, "end_over_start_eV": {"r²SCAN": -1.53, "PBEsol": -1.32, "RPBE": -1.34}, "substitution_energy_eV": {"r²SCAN": -1.14, "PBEsol": -0.99, "RPBE": -1.06}, "binding_to_the_vacancy_eV": {"r²SCAN": -0.34, "PBEsol": -0.33, "RPBE": -0.32}, "activation_over_the_host's_own_atom_eV": {"r²SCAN": 0.03, "PBEsol": -0.06, "RPBE": -0.18}, "barrier_of_the_host's_own_atom_eV": {"r²SCAN": 1.05, "PBEsol": 1.41, "RPBE": 1.13}, "vacancy's_formation_energy_with_no_guest_eV": {"r²SCAN": 2.57, "PBEsol": 2.83, "RPBE": 1.99}, "log10_of_the_hop's_rate_per_s": {"100 °C": {"r²SCAN": 2.9, "PBEsol": -1.0, "RPBE": 4.3, "spread": 5.3}, "400 °C": {"r²SCAN": 7.6, "PBEsol": 5.5, "RPBE": 8.4, "spread": 2.9}}, "in_r²SCAN": {"with_no_vacancy": {"distance_from_the_site_Å": 0.0, "neighbours": {"N": {"count": 6, "shortest_Å": 2.1, "mean_Å": 2.2}, "Ta": {"count": 7, "shortest_Å": 2.88, "mean_Å": 3.09}}, "charge_e": 1.77, "volume_Å³": 9.3, "moment_μB": 0.0}, "at_the_start": {"neighbours": {"N": {"count": 6, "shortest_Å": 1.94, "mean_Å": 2.16}, "Ta": {"count": 7, "shortest_Å": 2.95, "mean_Å": 3.22}}, "charge_e": 1.95, "volume_Å³": 8.7, "moment_μB": 0.0, "atoms_near": "N 0.72 -1.49 1.01; N -0.77 0.67 1.72; N 1.88 0.58 -0.81; N -2.16 0.36 -0.51; N 0.03 -0.73 -2.18; N -0.03 2.26 -0.65; Ta 0.77 1.44 -2.45; Ta -0.06 2.58 1.57; Ta -2.02 -0.63 -2.18; Ta 2.04 -1.19 -2.01; Ta -2.12 2.43 -0.85; Ta 2.58 -2.05 0.68; Al 0.05 -3.17 1.55"}, "at_the_top": {"neighbours": {"N": {"count": 5, "shortest_Å": 1.79, "mean_Å": 2.26}, "Ta": {"count": 6, "shortest_Å": 2.91, "mean_Å": 3.16}}, "charge_e": 1.89, "volume_Å³": 9.4, "moment_μB": 0.0, "atoms_near": "N 0.10 -1.62 0.77; N -1.59 0.67 1.03; N 1.30 0.86 -1.54; N -0.71 -0.55 -2.45; N 0.81 1.98 1.61; Ta 1.91 -2.19 -0.02; Ta -0.91 2.65 0.81; N 2.74 -0.36 1.03; N -0.85 2.46 -1.40; Ta 1.26 -1.15 -2.45; Ta 3.03 0.70 -0.63; Ta -0.05 1.45 -3.04; Al -0.67 -3.28 0.96; N -3.23 0.58 -1.31"}, "moving_most_across_the_top": "the guest", "at_the_end": {"neighbours": {"Al": {"count": 1, "shortest_Å": 3.22, "mean_Å": 3.22}, "N": {"count": 5, "shortest_Å": 1.87, "mean_Å": 2.06}, "Ta": {"count": 6, "shortest_Å": 3.03, "mean_Å": 3.2}}, "charge_e": 2.0, "volume_Å³": 8.3, "moment_μB": 0.0, "cell's_moment_μB": 0.3}, "jump_Å": 2.89, "neighbours_left_behind": 8, "other_atoms_that_moved_over_1_Å": [], "band": [[0.0, 0.0], [0.1, 0.11], [0.5, 0.5], [1.0, 0.84], [1.6, 0.39], [1.8, 0.16], [1.9, 0.3], [2.3, 0.12], [2.7, -1.05], [2.9, -1.36], [2.9, -1.43]], "moved_with_spin": false, "rise_in_the_cell's_pressure_from_start_to_top_GPa": 1.03, "estimated_change_at_a_relaxed_volume_eV": {"barrier": 0.0}}}, {"hop": 4, "cell": 3, "between_sites_of": "Ta", "barrier_eV": {"r²SCAN": 1.51, "PBEsol": 1.42, "RPBE": 1.41}, "end_over_start_eV": {"r²SCAN": 0.38, "PBEsol": 0.98, "RPBE": 0.44}, "substitution_energy_eV": {"r²SCAN": -0.95, "PBEsol": -0.87, "RPBE": -0.85}, "binding_to_the_vacancy_eV": {"r²SCAN": -0.26, "PBEsol": -0.23, "RPBE": -0.22}, "activation_over_the_host's_own_atom_eV": {"r²SCAN": -0.32, "PBEsol": -0.36, "RPBE": -0.33}, "barrier_of_the_host's_own_atom_eV": {"r²SCAN": 2.09, "PBEsol": 2.01, "RPBE": 1.96}, "vacancy's_formation_energy_with_no_guest_eV": {"r²SCAN": 1.34, "PBEsol": 1.52, "RPBE": 1.1}, "log10_of_the_hop's_rate_per_s": {"100 °C": {"r²SCAN": -7.5, "PBEsol": -6.3, "RPBE": -6.2, "spread": 1.3}, "400 °C": {"r²SCAN": 1.8, "PBEsol": 2.5, "RPBE": 2.6, "spread": 0.8}}, "in_r²SCAN": {"with_no_vacancy": {"distance_from_the_site_Å": 0.0, "neighbours": {"N": {"count": 4, "shortest_Å": 2.05, "mean_Å": 2.1}, "Ta": {"count": 9, "shortest_Å": 2.82, "mean_Å": 3.06}}, "charge_e": null, "moment_μB": 0.0}, "at_the_start": {"neighbours": {"N": {"count": 4, "shortest_Å": 2.03, "mean_Å": 2.11}, "Ta": {"count": 8, "shortest_Å": 2.86, "mean_Å": 3.07}}, "charge_e": 1.53, "volume_Å³": 10.2, "moment_μB": 0.0, "atoms_near": "N -0.43 1.68 1.06; N 0.90 0.81 -1.71; N -1.63 -1.10 0.88; N 0.18 -1.72 -1.31; Ta -2.39 1.48 0.54; Ta 2.26 -1.89 -0.44; Ta -0.72 -2.89 0.12; Ta 2.75 0.87 -0.84; Ta 2.08 -0.62 2.09; Ta 1.29 1.76 2.13; Ta -0.14 -0.63 -3.00; Al -0.99 -1.73 2.70"}, "at_the_top": {"neighbours": {"N": {"count": 2, "shortest_Å": 1.97, "mean_Å": 1.97}, "Ta": {"count": 8, "shortest_Å": 2.81, "mean_Å": 3.08}}, "charge_e": 1.37, "volume_Å³": 12.4, "moment_μB": 0.0, "atoms_near": "N -0.55 0.98 1.61; N 1.17 -0.81 -1.38; Ta -2.52 0.61 1.08; Ta -1.96 0.53 -2.08; Ta 2.89 -0.13 -0.35; Ta 1.19 0.76 2.68; Ta 1.18 0.74 -2.79; N -0.23 -2.97 -1.02; Ta -0.25 -1.78 -2.62; N -1.81 -2.26 1.42; Ta 1.74 -2.69 -0.40; N 2.66 1.54 1.11; Ta 1.93 -1.64 2.39"}, "moving_most_across_the_top": "the guest", "at_the_end": {"neighbours": {"Al": {"count": 2, "shortest_Å": 2.76, "mean_Å": 2.8}, "N": {"count": 3, "shortest_Å": 1.98, "mean_Å": 2.19}, "Ta": {"count": 10, "shortest_Å": 2.92, "mean_Å": 3.24}}, "charge_e": null, "moment_μB": 0.0}, "jump_Å": 2.28, "neighbours_left_behind": 5, "other_atoms_that_moved_over_1_Å": [], "band": [[0.0, 0.0], [0.1, 0.22], [0.2, 0.25], [1.1, 1.51], [2.1, 0.94], [2.2, 0.94], [2.1, 0.63], [2.1, 0.55], [2.2, 0.68], [2.3, 0.48], [2.3, 0.39]], "moved_with_spin": false, "rise_in_the_cell's_pressure_from_start_to_top_GPa": 0.26, "estimated_change_at_a_relaxed_volume_eV": {"barrier": 0.01}}}], "run_times": ["r²SCAN relaxations and elastic bands in our DFT code, for a hop into a vacancy, 4 runs (111 atoms): 35 to 70 s each on one H200.", "searches for lower electronic states, and single points in r²SCAN, PBEsol and RPBE, in our DFT code, 7 runs (111 to 112 atoms): 40 to 117 s each on one H200.", "a search for paths on the learned potential PET-MAD-S 1.6, 4 runs (111 atoms): 356 to 942 s each on 4 vCPUs (AMD EPYC, Intel Xeon).", "r²SCAN relaxations and elastic bands in our DFT code, for a hop into a vacancy, 4 runs (111 atoms): 37 to 46 s each on one H100.", "searches for lower electronic states, and single points in r²SCAN, PBEsol and RPBE, in our DFT code, 8 runs (111 to 112 atoms): 43 to 164 s each on one H100.", "r²SCAN relaxations in our DFT code, of a guest on the host's site, 4 runs (112 atoms): 161 to 550 s each on 8 vCPUs (AMD EPYC 9755, Intel Xeon).", "r²SCAN relaxation of an element's crystal in our DFT code, 2 runs (1 to 2 atoms): 11 to 12 s each on 8 vCPUs (AMD EPYC).", "PBEsol relaxation of an element's crystal in our DFT code, 2 runs (1 to 2 atoms): 8 s each on 8 vCPUs (AMD EPYC).", "RPBE relaxation of an element's crystal in our DFT code, 2 runs (1 to 2 atoms): 8 to 9 s each on 8 vCPUs (AMD EPYC)."]}